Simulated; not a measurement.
{"formula": "LaScAu2Ga2", "space_group": "P-3m1", "property": "optical response and colour of a metal", "method": {"name": "r²SCAN", "program": "dft", "known_error": "In our tests on 21 metals, its reflectance near 633 nm missed the measured one by 4 percentage points in the median, but by 19 to 28 in copper, TiN and AuAl₂, and in an earlier test by 38 in VN."}, "notes": ["The spectrum is that of independent particles, without local fields or spin–orbit coupling. The free electrons' damping isn't calculated, but taken as 0.1 eV. The transitions between bands are smeared by 0.1 eV, and their lifetimes, which would smooth peaks and dips, are left out.", "A reflectance is a flat surface's at normal incidence, and the colour is that of its mirror reflection in daylight. They and ε are means over polarisations. The film is free-standing and has that mean ε, and the sunlight is AM1.5G. The sphere is far smaller than the wavelength, and a value for a range is a mean over photon energy.", "r²SCAN puts the filled d bands of Au too high, so any transitions from them begin too low, in a true metal by some tenths of an eV. r²SCAN misplaces the f levels of La, so the transitions from or to them are unreliable.", "The lowest plasmon is taken as the first energy at which ε₁ rises through zero with an ε₂ under 2, or under 5 if that zero is sharp. The strongest peak of energy loss can lie far higher. Over 8 eV ε₁ often grazes zero, so the plasmon can be many eV wide, and another zero could have counted. Its energy hasn't been tested against measurement."], "values": {"unscreened_plasma_energy_of_free_electrons_eV": 3.76, "least_unscreened_plasma_energy_over_polarisations_eV": 3.18, "polarisation_of_plasmon_and_onset": "across c", "lowest_plasmon_eV": 12.79, "interband_onset_eV": null, "reflectance_percent": {"450 nm": 51, "550 nm": 49, "633 nm": 49, "650 nm": 48}, "permittivity_at_633_nm": {"ε1": 1.6, "ε2": 16}, "interband_ε2": {"0.5 eV": 15, "0.75 eV": 26, "1 eV": 26, "1.25 eV": 30, "1.5 eV": 24, "2 eV": 16, "3 eV": 9.6, "5 eV": 9.9}, "colour_CIELAB": {"L*": 75, "a*": 1, "b*": -1, "C*": 1}, "sunlight_absorbed_by_an_opaque_piece_percent": 47, "daylight_through_a_10_nm_film_percent": 28, "width_of_hyperbolic_range_eV": 0.0, "absorption_of_a_small_sphere_in_water_um2_per_um3": {"400 to 700 nm": 18, "700 to 1350 nm": 5.8}, "mean_interband_ε2_from_800_to_2500_nm": 26}, "structure": {"cell": {"a": 4.472, "c": 7.288}, "sites": [["La", "1a", 0, 0, 0], ["Sc", "1b", 0, 0, 0.5], ["Au", "2d", "1/3", "2/3", 0.2994], ["Ga", "2d", "1/3", "2/3", 0.7025]], "relaxed_in": "r²SCAN", "starting_structure": "a calculated one from the Alexandria database"}, "ground_state": {"method": "r²SCAN", "program": "dft", "energy_above_hull_meV_per_atom": 0, "magnetic_order": "none"}, "notes_on_the_results": {"notes": ["The free electrons' plasma energy is 3.76 eV (4.0 across c and 3.2 along c). The plasmon is given for light polarised across c, where the crystal conducts best. That polarisation's ε₁ first rises through zero at 0.68 eV, but with an ε₂ of 34 that is too damped to count as a plasmon. The lowest zero that is sharp, or has little loss, is the plasmon at 12.79 eV.", "Up to 8 eV, the mean ε₂ of the transitions between bands has local peaks of 31 at 1.2 eV and 11 at 5.3 eV. For light polarised across c, the ε₂ of the transitions between bands is already over 1 at 0.3 eV, the lowest energy that is looked at, so no onset is given. A clear window, in which it stays under 1 just above the plasmon, is looked for only where the plasmon lies under 5 eV.", "At 633 nm, by axis, ε is 4.8 + 15i across c and −4.8 + 20i along c. Depending on the polarisation, it reflects 44% across c and 59% along c, a contrast of 14 points by the unrounded values.", "The absorption of a small sphere of it in water has no strong, clear peak between 0.5 and 5 eV, but rises to 45 μm² per μm³ by 5 eV. The sphere's plasmon needs ε₁ near −3.5 and a small ε₂.", "From 1.71 eV to 2.61 eV, ε₁ is negative for one polarisation and positive for another, and that is the widest of several such stretches. But to count as hyperbolic it has to be larger in size than ε₂ in both, and no such range is 0.05 eV wide. Within that stretch it comes nearest at 2.08 eV, where ε is 4.7 + 15i across c and −4.5 + 17i along c."]}, "run_times": {"this_property": ["r²SCAN single point with independent-particle optics (6 atoms, 576 k-points, 98 bands, k·p interpolation between the k-points): 71 s on 4 vCPUs (AMD EPYC)."]}}